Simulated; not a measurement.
{"formula": "Sr2CePtO6", "space_group": "P2_1/c", "property": "spin–orbit splittings at the band edges", "method": {"name": "r²SCAN with spin–orbit coupling", "program": "dft", "known_error": "In our tests on 11 semiconductors with no atom heavier than tellurium, r²SCAN's split-off energies were typically 5% under the measured ones (in Carrier and Wei, arXiv:cond-mat/0403409), while its gaps are usually too narrow, and its spin splittings have had only one test against measurement (Sakano et al., arXiv:1205.3005)."}, "notes": ["The bands, and so the gap, were made self-consistent with spin–orbit coupling, with no atom moved.", "The crystal has an inversion, which with time reversal keeps every level twofold, so no band's spins are split.", "Coordinates of k are in the reciprocal axes of the conventional cell.", "The remaining notes are on the crystal's structure and ground state.", "In our tests on compounds of Rh, Ir, Pd, Pt or Au with oxygen or a halogen, the gap in r²SCAN was typically 30 to 50% narrower than HSE06's, which may itself be too wide.", "With spin–orbit coupling a gap in r²SCAN is usually too narrow, so it needn't be nearer the real one than the gap without."], "structure": {"cell": {"a": 5.831, "b": 5.87, "c": 10.063, "beta": 124.91}, "sites": [["Sr", "4e", 0.2611, 0.0368, 0.7519], ["Ce", "2a", 0, 0, 0], ["Pt", "2d", 0.5, 0, 0.5], ["O", "4e", 0.1867, 0.0184, 0.2626], ["O", "4e", 0.2666, 0.7028, 0.0404], ["O", "4e", 0.3401, 0.2246, 0.0397]], "relaxed_in": "r²SCAN", "starting_structure": "a calculated one from the Alexandria database"}, "values": {"r²SCAN_gap_without_the_coupling_eV": 1.65, "r²SCAN_gap_with_the_coupling_eV": 1.45, "valence_top_at": "zone-boundary point k = (0.5, 0.5, −0.5)", "conduction_bottom_at": "zone-boundary point k = (0.5, 0, 0)", "valence_spin_splitting_meV": 0, "valence_spin_splitting_coefficient_α_eV_Å": 0, "conduction_spin_splitting_meV": 0, "conduction_spin_splitting_coefficient_α_eV_Å": 0}, "ground_state": {"method": "r²SCAN", "program": "dft", "energy_above_hull_meV_per_atom": 0, "magnetic_order": "none"}, "notes_on_the_results": {"notes": ["Without the coupling, neither edge is a threefold level that lies clear of the other bands, so no split-off energy is given."]}, "run_times": {"this_property": ["r²SCAN+SOC single point with band energies (20 atoms, 36 k-points, with a search for the band edges over many further k-points): 26 s on 16 vCPUs (Intel Xeon)."]}}